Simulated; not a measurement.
{"formula": "SrZnPF", "space_group": "P4/nmm", "property": "spin–orbit splittings at the band edges", "method": {"name": "r²SCAN with spin–orbit coupling", "program": "dft", "known_error": "In our tests on 11 semiconductors with no atom heavier than tellurium, r²SCAN's split-off energies were typically 5% under the measured ones (in Carrier and Wei, arXiv:cond-mat/0403409), while its gaps are usually too narrow, and its spin splittings have had only one test against measurement (Sakano et al., arXiv:1205.3005)."}, "notes": ["The bands, and so the gap, were made self-consistent with spin–orbit coupling, with no atom moved.", "The crystal has an inversion, which with time reversal keeps every level twofold, so no band's spins are split.", "The remaining notes are on the crystal's structure and ground state.", "The gap in r²SCAN is typically 20 to 30% too narrow, by our tests."], "structure": {"origin_choice": 2, "cell": {"a": 4.014, "c": 9.014}, "sites": [["Sr", "2c", 0.25, 0.25, 0.3411], ["Zn", "2a", 0.75, 0.25, 0], ["P", "2c", 0.25, 0.25, 0.8394], ["F", "2b", 0.75, 0.25, 0.5]], "relaxed_in": "r²SCAN", "starting_structure": "a measured one from the Crystallography Open Database"}, "values": {"r²SCAN_gap_without_the_coupling_eV": 1.18, "r²SCAN_gap_with_the_coupling_eV": 1.17, "valence_top_at": "Γ", "conduction_bottom_at": "Γ", "valence_spin_splitting_meV": 0, "valence_spin_splitting_coefficient_α_eV_Å": 0, "conduction_spin_splitting_meV": 0, "conduction_spin_splitting_coefficient_α_eV_Å": 0}, "ground_state": {"method": "r²SCAN", "program": "dft", "energy_above_hull_meV_per_atom": 0, "magnetic_order": "none"}, "notes_on_the_results": {"notes": ["Without the coupling, neither edge is a threefold level that lies clear of the other bands, so no split-off energy is given."]}, "run_times": {"this_property": ["r²SCAN+SOC single point with band energies (8 atoms, 64 k-points, with a search for the band edges): 22 s on 16 vCPUs (AMD EPYC)."]}}